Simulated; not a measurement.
{"formula": "MgAl2O4", "space_group": "Cmcm", "property": "point defect", "of": {"defect": "interstitial Mg"}, "method": {"name": "HSE06 supercell at one k-point, with the atoms held where r²SCAN left them after a search in PBEsol, and corrected for its size", "program": "VASP 6.6.1, with our DFT code for the band gap and the permittivities, and pydefect 0.10.1 for the correction", "known_error": "This sort of defect wasn't checked systematically, but donors' levels deeper than 0.1 eV were 0.3 eV from measured ones on average, and anion vacancies' 0.5 eV."}, "notes": ["Charges from +2 to 0 were calculated, in a supercell of 112 atoms whose images lie 10.7 Å apart. There, at one mean-value k-point, away from Γ, VASP relaxed seven defect structures with PBEsol, and then, with r²SCAN, the best at each charge that the defect held. A relaxation stops, often at its first step in the second functional, once it is predicted to gain under 4 meV more in the first or 8 meV in the second, and that gain is counted. One that runs out of steps may have up to 50 meV left. The size correction (after Kumagai and Oba) uses a static permittivity of 11.5 to 18.4 by axis.", "Only its likeliest places were calculated, so a lower one may have been missed. Only the nearest neighbours are listed, so longer bonds may be left out.", "The remaining notes are on the crystal's structure and ground state.", "The gap in r²SCAN is typically 20 to 30% too narrow, by our tests."], "caution": "Some of these results are doubtful; see the notes after them.", "structure": {"cell": {"a": 2.775, "b": 9.17, "c": 9.372}, "sites": [["Mg", "4c", 0, 0.1113, 0.25], ["Al", "8f", 0, 0.3656, 0.0731], ["O", "4a", 0, 0, 0], ["O", "4c", 0, 0.4518, 0.25], ["O", "8f", 0, 0.2699, 0.6101]], "relaxed_in": "r²SCAN", "starting_structure": "a calculated one from the Open Quantum Materials Database"}, "values": {"host_band_gap_eV": 7.12, "stable_charges": [2, 1, 0], "further_charges_may_be_stable": true, "transition_levels": [{"charges": "+2/+1", "above_valence_band_eV": 5.93, "below_conduction_band_eV": 1.19}, {"charges": "+1/0", "above_valence_band_eV": null, "below_conduction_band_eV": null}]}, "ground_state": {"method": "r²SCAN", "program": "our DFT code", "energy_above_hull_meV_per_atom": 97, "magnetic_order": "none"}, "notes_on_the_results": {"notes": ["VASP then ran HSE06 on two of the defect's structures and on the perfect cell, with the atoms held. Those are the states that were stable in r²SCAN or might become so, and the hybrid hasn't tested any other charge. The valence-band top is the perfect cell's highest level, moved by r²SCAN's step from its k-point to the true top, and the gap of 7.1 eV is HSE06's by our DFT code.", "As the Fermi level rises through the gap, the defect's charge goes from +2 to +1, then 0. (+2/+1) lies 5.93 eV above the valence-band top and 1.19 eV below the conduction-band bottom. (+1/0) isn't settled: at a charge of 0, a further electron may well be held like the one before it, but this method can't show by how much. It isn't known whether the defect can turn negative.", "Counting from the valence-band top, the study from r²SCAN's energies, in the same gap, has (+2/+1) at 5.14 eV; (+1/0) not settled. That study's energy at a charge of +1 isn't plain r²SCAN's, whose self-interaction tends to spread a carrier. The trapped electron's energy is taken from its orbital, as calculated in the same structure without that carrier. Not all of that study's levels are settled.", "At a charge of +2, it has 4 O at 1.77 Å. At a charge of +1, with one unpaired electron and 37% of the atoms' spin on one Al, it has 4 O at 1.80 to 1.87 Å.", "With self-interaction taken out, the study in r²SCAN traps an electron 1.98 eV from the conduction-band bottom, at a charge of +1. Methods can differ by half an eV or more on such a carrier, even on one structure.", "HSE06 often makes so wide a gap too narrow, by a few tenths of an eV or, in the widest, by over 2 eV, so levels may lie further from one edge or both than is given, and one just inside the true gap may be missed.", "The remaining notes are on the crystal's structure and ground state.", "The crystal lies 97 meV per atom above another structure of this formula, a measured one (COD 9005807) in space group Fd-3m."]}, "run_times": {"this_property": ["Our DFT code, r²SCAN single point (14 atoms, 80 k-points): 6 s on 4 vCPUs (AMD EPYC).", "Our DFT code, HSE06 single point with band energies (14 atoms, 40 k-points, bands at 3 k-points): 22 s on 16 vCPUs (AMD EPYC).", "Our DFT code, r²SCAN single point with band energies (14 atoms, 225 k-points, bands at 4 k-points): 14 s on 4 vCPUs (Intel Xeon).", "Our DFT code, r²SCAN DFPT Γ-point phonons, permittivity and Born charges with their ground state (14 atoms, 80 k-points, further k-points of its own for the field's response): 14 s on 16 vCPUs (AMD EPYC).", "pydefect, finite-size charge corrections, 13 runs: 2 to 3 s each on 4 vCPUs, summing to 34 s.", "Its runs, timed or not, include those on the perfect crystal, and the semilocal search for the defect's structures."]}}